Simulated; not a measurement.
{"formula": "SrRh6SbAs3", "space_group": "P-6m2", "property": "Mössbauer parameters", "of": {"nucleus": "121Sb"}, "method": {"name": "r²SCAN", "program": "dft", "known_error": "In our tests its isomer shifts missed 16 measured ones by 0.5 mm/s on average, and its quadrupole couplings missed 83 measured ones of various elements, three of them Sb's, by 10% in the median."}, "notes": ["The parameters are for atoms at rest. Velocities are for the γ ray of 37.13 keV. The coupling is eQVzz, for the ground level's tabulated quadrupole moment Q of −543 mb (Stone, IAEA, INDC(NDS)-0833, 2021).", "The isomer shift is against InSb, from the density at the nucleus by a straight line that is fitted to the measured shifts of 16 sites. In our tests that line put InSb itself at +0.47 mm/s, and not at zero. How well it ranks similar crystals hasn't been tested.", "Spin–orbit coupling is left out, which can move the gradients at and beside Sb. In our tests it moved some heavy elements' by next to nothing, and Bi's in Bi₂Se₃ by over half."], "values": {"sites": {"Sb": {"isomer_shift_mm_per_s": 2.88, "quadrupole_coupling_mm_per_s": 0.84, "Vzz_1e21_V_per_m2": -1.92, "asymmetry": 0, "Vzz_axis": "along c"}}}, "structure": {"cell": {"a": 7.359, "c": 3.883}, "sites": [["Sr", "1a", 0, 0, 0], ["Rh", "3j", 0.5397, 0.4603, 0], ["Rh", "3k", 0.1962, 0.8038, 0.5], ["Sb", "1c", "1/3", "2/3", 0], ["As", "3k", 0.809, 0.191, 0.5]], "relaxed_in": "r²SCAN", "starting_structure": "a calculated one from the Open Quantum Materials Database"}, "ground_state": {"method": "r²SCAN", "program": "dft", "energy_above_hull_meV_per_atom": 32, "magnetic_order": "none"}, "notes_on_the_results": {"notes": ["By Löwdin's projections, Sb's valence shell holds 1.46 s and 3.22 p electrons, of which the p orbital along the axis of Vzz holds 1.07 electrons, and the two across it 1.07 each on average. These counts move charge from anions to cations, so they compare only between sites with like neighbours, and to about 0.03 electron. In our tests an imbalance of under 0.2 electron followed the gradient poorly. In a few test crystals an s electron was worth about −19 mm/s of shift, and a p electron +1."]}, "run_times": {"this_property": ["r²SCAN single point with electric field gradients (11 atoms, 1,296 k-points): 17 s on 16 vCPUs (AMD EPYC).", "r²SCAN single point with electric field gradients (11 atoms, 637 k-points): 29 s on 4 vCPUs (AMD EPYC).", "r²SCAN single point (11 atoms, 637 k-points): 30 s on 4 vCPUs (AMD EPYC).", "Together these used 8.5 vCPU-minutes."]}}